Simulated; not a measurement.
{"formula": "BaPtBi", "space_group": "P-6m2", "property": "electric field gradients and quadrupole couplings", "method": {"name": "r²SCAN+rVV10", "program": "dft", "known_error": "These runs use the DFT code's usual PAW data, as the ground state did."}, "notes": ["Spin–orbit coupling is left out, which can move the gradients at and beside Pt and Bi. In our tests it moved some heavy elements' by next to nothing, and Bi's in Bi₂Se₃ by over half.", "The gradients are those of the magnetic state, whose order, uneven filling of the orbitals or slight distortion can give a site a gradient or an asymmetry that the structure's symmetry forbids. Where it makes a site's atoms differ, the largest is given. An NQR line leaves out the hyperfine field of that order, which would split it."], "caution": "Some of these results are doubtful; see the notes after them.", "values": {"sites": {"Ba1": {"Vzz_1e21_V_per_m2": -3.61, "asymmetry": 0.0, "isotope": "137Ba", "quadrupole_coupling_size_MHz": 20.6, "highest_NQR_line_MHz": 10.3}, "Ba2": {"Vzz_1e21_V_per_m2": -5.1, "asymmetry": 0.0, "isotope": "137Ba", "quadrupole_coupling_size_MHz": 29.1, "highest_NQR_line_MHz": 14.5}, "Pt1": {"Vzz_1e21_V_per_m2": 16.7, "asymmetry": 0.0}, "Pt2": {"Vzz_1e21_V_per_m2": 19.5, "asymmetry": 0.0}, "Bi1": {"Vzz_1e21_V_per_m2": -35.9, "asymmetry": 0.0, "Vzz_axis": "along c", "isotope": "209Bi", "quadrupole_coupling_size_MHz": 366, "highest_NQR_line_MHz": 61.0}, "Bi2": {"Vzz_1e21_V_per_m2": -25.9, "asymmetry": 0.0, "Vzz_axis": "along c", "isotope": "209Bi", "quadrupole_coupling_size_MHz": 265, "highest_NQR_line_MHz": 44.1}}}, "structure": {"cell": {"a": 4.702, "c": 14.467}, "sites": [["Ba", "1a", 0, 0, 0], ["Ba", "2g", 0, 0, 0.3327], ["Pt", "1d", "1/3", "2/3", 0.5], ["Pt", "2i", "2/3", "1/3", 0.1689], ["Bi", "1f", "2/3", "1/3", 0.5], ["Bi", "2h", "1/3", "2/3", 0.1629]], "relaxed_in": "r²SCAN+rVV10", "starting_structure": "a calculated one from the Alexandria database"}, "ground_state": {"method": "r²SCAN+rVV10", "program": "dft", "energy_above_hull_meV_per_atom": 15, "magnetic_order": "ferromagnetic", "kind_of_order_is_decided_in_this_method": false}, "notes_on_the_results": {"notes": ["The gradients are for atoms at rest. Vzz is the tensor's principal value of largest size. A coupling is the size of eQVzz/h, for the isotope's tabulated quadrupole moment Q (Stone, IAEA, INDC(NDS)-0833, 2021, and for Bi arXiv:2503.19488). A site's number counts its element's sites in the structure's order.", "At Bi1, a coarser mesh of k-points changes the gradient by 8%.", "By Löwdin's projections in the DFT code, Bi1's p orbital along the axis of Vzz holds 1.31 electrons, and the two across it 1.12 each on average; Bi2's p orbital along the axis of Vzz holds 1.28 electrons, and the two across it 1.13 each on average. These counts move charge from anions to cations, so they compare only between sites with like neighbours, and to about 0.03 electron. In our tests an imbalance of under 0.2 electron followed the gradient poorly.", "The gradient at Pt1 and Pt2 is what is left of large parts that cancel.", "At Ba1, Ba2, Pt1 and Pt2, a coarser mesh of k-points may change the gradient by up to a quarter, or by 0.04 × 10²¹ V/m² where it is small.", "We haven't compared a gradient at Pt1 and Pt2 with measurement, so the known error doesn't cover it.", "The remaining notes are on the crystal's structure and ground state.", "Another structure of this formula, one built by analogy with a form of BaPtSb, in space group P-6m2 too but with its atoms arranged differently, lies 5 meV per atom below the crystal.", "The magnetic order is undecided, since a rougher run with opposed spins, which are slight within the atomic spheres, ended near or below parallel spins and wasn't followed up. DFT often gives a metal weak moments that the real one lacks, so this one's may not be real."]}, "run_times": {"this_property": ["r²SCAN+rVV10 single point with electric field gradients, 3 runs (9 atoms, 1,800 k-points, spin-polarised): 1.7 to 5.8 min each on 16 vCPUs (Intel Xeon), summing to 9.9 min.", "r²SCAN+rVV10 search for the lowest filling of the orbitals with electric field gradients (9 atoms, 1,800 k-points, spin-polarised): 2.7 min on 16 vCPUs (Intel Xeon).", "r²SCAN+rVV10 single point with electric field gradients on a coarser k-mesh as a check (9 atoms, 980 k-points, spin-polarised): 5.6 min on 4 vCPUs (Intel Xeon).", "r²SCAN+rVV10 single point (9 atoms, 484 k-points, spin-polarised): 66 s on 16 vCPUs (AMD EPYC).", "Together these used 4.0 vCPU-hours."]}}